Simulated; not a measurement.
{"material": "amorphous SiO₂/largely crystalline HfO₂ with an oxide layer of 75% Ta and 25% Sn", "family": "dipole layers between amorphous silica and largely crystalline hafnia", "design": {"dopant": "Ta", "codopant": "Sn", "share": 25}, "added_cations_1e14_per_cm2": {"Sn": 1.81, "Ta": 5.44}, "method": "Learned potentials made this structure. NEP89 quenched the two films, and PET-MAD relaxed them, and then, with every mass set to 25 u, melted the middle of the stack at 5000 K, held it at 3200 K for 4.5 ps, cooled it to 1400 K in 9 ps and then to 100 K, and relaxed it. r²SCAN at 500 eV (PAW, Γ point, dipole correction) then relaxed it for up to 12 steps, towards 0.12 eV/Å. Atoms tagged 0 stayed where the potentials put them, and those tagged 2 moved as one body. The undoped stacks' and crystalline oxides' values were calculated beforehand in the DFT code, with the same PAW files. A threshold shift is the vacuum step of a blank, which is the same stack with a layer of HfO₂, less this stack's.", "check_against_measurements": "This method missed its check: for six elements, differences between mean shifts were 0.32 V off, where 0.25 was allowed and predicting no change gives 0.44. That supports a large change's direction, and not its size. The other quantities are unchecked. No measured shift was compared for Sn.", "limits": "There is no silicon channel, gate metal or fixed charge, and the layer was put at the interface by hand. The potentials have no explicit long-range electrostatics. PET-MAD's energies favour large dipoles more than r²SCAN's do, so it probably exaggerates differences between layers. The slab's free faces can set its gap. The melt's height is fixed by an assumed volume for each oxide, which the added thickness mostly repeats.", "note": "This is one small glass. Its step scatters from glass to glass by 0.6 to 1.2 V, depending on the layer, so only the mean of many is a prediction. A state's shares are as the DFT code divides it among the atoms, and another division would give other shares.", "zero_of_the_shifts": "The blank only adds HfO₂ to HfO₂, which should shift nothing, yet its vacuum step lies 0.26 ± 0.05 V from that of the stack with no layer, for an unknown cause. So the zero of these shifts is unsure by about that much, and those from the blank were mostly more negative than the measured ones. This layer's mean shift is negative from the blank and positive from the stack with no layer, so the calculation doesn't show which way it moves a threshold.", "threshold_shift_of_all_cells_V": {"mean": -0.155, "standard_error": 0.073, "cells": 118, "mean_from_the_stack_with_no_layer": 0.145}, "r2SCAN": {"vacuum_step_hafnia_less_silica_eV": -2.195, "slab_gap_eV": 3.909, "highest_filled_state_shares": {"Si": 0.01, "O": 0.95, "Hf": 0.01, "Ta": 0.02, "Sn": 0.0}, "lowest_empty_state_shares": {"Si": 0.01, "O": 0.47, "Hf": 0.08, "Ta": 0.22, "Sn": 0.22}, "threshold_shift_V": 0.502, "largest_force_left_eV_per_angstrom": 0.093, "dopants": {"Sn": {"effective_coordination_number": 4.97, "oxygen_bond_angstrom": 2.003, "share_of_its_oxygens_on_Si": 0.2, "share_of_its_oxygens_on_Hf": 0.3}, "Ta": {"effective_coordination_number": 4.94, "oxygen_bond_angstrom": 1.934, "share_of_its_oxygens_on_Si": 0.34, "share_of_its_oxygens_on_Hf": 0.41}}, "Si_O_Si_bridges": 42, "oxygens_on_one_Si": 12, "O_O_bonds": 0}, "structure_from_the_learned_potentials": {"cell_angstrom": [10.5, 10.5, 30.0], "elements": "Si O O O O O Si O O O O O Si Si O Si O O O Si O O O Si O Si Si Si O O Si Si O Si Si Si O O O Si Si O Si O O Si O O O O O Si O Si O O O O Si O Si O Si O O O O O O O O O O O O O O O Hf Hf O O O O O Hf Hf Hf Hf O O O O O O O Hf O Hf Hf O Hf O Hf Hf O O O O O Hf O O O O O O Hf O O O Hf O O Hf Hf O Hf O O Hf O Hf Hf O Hf O O O O O O Hf Hf O O O Ta Ta O O O O O Ta O Ta O Sn O O O O O O Sn O O Ta O Ta", "tags": "110111110011111110000100100001110110001000001000001010101010001011100111111222121221212111212211212222212221112112122112121111122212212211122211111111111111111111111111111", "positions_angstrom": [[0.06, 2.872, 11.557], [2.875, 5.549, 13.223], [5.498, 1.942, 7.923], [5.766, 7.777, 11.89], [7.319, 2.381, 13.617], [3.74, 7.829, 10.07], [2.576, 6.867, 9.534], [7.964, 7.951, 13.566], [8.62, 5.064, 6.823], [3.021, 6.167, 8.129], [4.329, 6.937, 15.622], [6.85, 3.814, 11.28], [5.013, 8.581, 10.712], [6.242, 2.988, 12.563], [5.151, 3.927, 13.326], [8.843, 4.55, 15.89], [7.886, 6.119, 11.887], [2.45, 4.68, 5.92], [6.457, 4.384, 8.152], [3.416, 8.642, 6.384], [3.221, 0.674, 7.563], [8.194, 5.537, 9.453], [1.993, 8.897, 7.18], [6.089, 3.212, 7.1], [10.134, 3.552, 15.964], [8.752, 9.887, 7.445], [2.376, 6.126, 6.614], [6.188, 8.374, 7.935], [5.011, 3.895, 6.097], [3.714, 1.589, 10.012], [1.74, 5.32, 12.069], [4.094, 1.02, 11.488], [9.232, 0.253, 6.145], [8.079, 4.828, 10.934], [0.892, 2.537, 16.074], [0.744, 7.982, 7.706], [3.233, 3.182, 7.915], [9.786, 8.64, 7.617], [1.152, 7.621, 9.242], [7.53, 5.58, 7.939], [8.826, 3.444, 6.724], [0.48, 1.343, 7.763], [0.002, 1.269, 6.203], [3.533, 9.895, 5.353], [2.358, 5.78, 10.669], [3.462, 3.5, 6.316], [7.404, 2.807, 6.253], [4.726, 8.61, 7.317], [8.807, 0.345, 8.764], [3.287, 2.171, 5.409], [8.919, 5.494, 14.575], [3.953, 1.818, 8.464], [2.873, 1.329, 12.496], [2.821, 0.724, 5.956], [1.395, 3.771, 11.789], [9.991, 2.781, 5.796], [5.442, 1.734, 11.95], [9.069, 2.975, 8.266], [6.888, 7.01, 12.77], [6.768, 6.92, 7.517], [9.789, 1.638, 8.823], [0.836, 6.633, 6.776], [1.633, 1.449, 13.54], [7.237, 9.408, 7.271], [4.447, 9.954, 11.32], [10.463, 1.935, 10.239], [0.214, 1.784, 12.757], [3.229, 7.18, 5.703], [1.272, 0.677, 5.442], [9.384, 3.975, 11.387], [7.435, 3.73, 15.894], [6.112, 8.69, 9.515], [1.494, 7.327, 19.004], [8.903, 5.549, 20.875], [9.232, 1.929, 20.923], [10.045, 5.432, 24.597], [1.988, 5.438, 24.637], [7.556, 3.69, 22.829], [2.382, 5.342, 19.245], [0.84, 0.182, 24.217], [0.28, 1.07, 16.359], [10.083, 3.682, 22.64], [1.989, 8.931, 24.637], [6.256, 5.3, 20.568], [4.79, 5.444, 24.578], [10.242, 0.094, 20.55], [3.421, 8.936, 23.102], [10.148, 3.884, 20.57], [0.184, 6.931, 17.288], [3.66, 8.911, 20.679], [4.791, 1.943, 24.58], [1.45, 3.269, 19.901], [10.082, 7.184, 22.641], [4.831, 7.188, 22.62], [8.898, 3.65, 19.055], [6.296, 1.912, 20.692], [8.673, 5.44, 23.125], [1.3, 0.613, 19.323], [8.673, 1.94, 23.124], [0.841, 7.184, 24.219], [7.558, 7.192, 22.829], [6.081, 0.192, 24.212], [4.79, 8.941, 24.576], [2.37, 9.243, 18.991], [0.842, 3.683, 24.219], [2.302, 0.184, 22.819], [4.83, 3.687, 22.624], [6.489, 0.094, 18.977], [0.975, 9.013, 20.683], [3.707, 5.386, 21.025], [6.083, 3.691, 24.212], [0.849, 6.545, 15.368], [8.913, 8.918, 21.007], [7.23, 5.441, 24.641], [3.67, 1.973, 20.919], [2.305, 3.687, 22.822], [10.046, 8.94, 24.596], [7.622, 8.955, 19.345], [4.088, 6.472, 18.808], [1.992, 1.933, 24.636], [3.88, 8.706, 17.754], [6.083, 7.191, 24.209], [8.92, 5.569, 17.182], [9.251, 7.399, 18.886], [5.094, 7.054, 20.53], [7.654, 5.384, 18.915], [0.939, 5.538, 20.713], [3.422, 1.936, 23.105], [7.233, 1.943, 24.647], [7.554, 0.193, 22.83], [5.143, 3.603, 20.515], [7.23, 8.943, 24.642], [3.421, 5.439, 23.104], [5.087, 0.17, 20.458], [2.302, 7.187, 22.817], [8.672, 8.942, 23.123], [9.008, 0.035, 19.025], [1.993, 2.576, 17.295], [6.466, 3.48, 18.735], [4.829, 0.19, 22.623], [10.05, 1.933, 24.593], [10.081, 0.18, 22.637], [10.422, 7.279, 20.548], [7.79, 1.79, 19.079], [9.378, 8.082, 15.935], [6.566, 7.24, 19.077], [6.137, 5.606, 17.362], [5.079, 7.364, 17.249], [2.619, 2.057, 18.987], [6.679, 8.423, 16.931], [6.337, 10.39, 14.878], [3.883, 3.646, 18.819], [1.568, 0.071, 14.373], [8.853, 0.03, 15.155], [0.186, 9.859, 15.52], [4.05, 4.365, 15.808], [10.129, 6.956, 14.077], [0.039, 8.764, 13.842], [7.627, 8.933, 15.27], [6.048, 6.254, 13.903], [1.01, 8.984, 17.077], [6.197, 8.919, 20.832], [0.466, 6.189, 12.542], [1.748, 2.617, 14.682], [7.897, 1.55, 17.131], [5.553, 3.749, 16.949], [5.467, 1.999, 16.066], [1.162, 5.234, 17.74], [7.162, 1.517, 15.382], [3.755, 0.495, 18.871], [4.388, 5.376, 14.306]]}, "structure_after_r2SCAN": {"cell_angstrom": [10.5, 10.5, 30.0], "elements": "Si O O O O O Si O O O O O Si Si O Si O O O Si O O O Si O Si Si Si O O Si Si O Si Si Si O O O Si Si O Si O O Si O O O O O Si O Si O O O O Si O Si O Si O O O O O O O O O O O O O O O Hf Hf O O O O O Hf Hf Hf Hf O O O O O O O Hf O Hf Hf O Hf O Hf Hf O O O O O Hf O O O O O O Hf O O O Hf O O Hf Hf O Hf O O Hf O Hf Hf O Hf O O O O O O Hf Hf O O O Ta Ta O O O O O Ta O Ta O Sn O O O O O O Sn O O Ta O Ta", "tags": "110111110011111110000100100001110110001000001000001010101010001011100111111222121221212111212211212222212221112112122112121111122212212211122211111111111111111111111111111", "positions_angstrom": [[0.001, 2.852, 11.573], [2.802, 5.622, 13.159], [5.498, 1.942, 7.923], [5.736, 7.769, 11.885], [7.272, 2.485, 13.567], [3.711, 7.775, 10.118], [2.549, 6.843, 9.529], [7.919, 7.99, 13.518], [8.62, 5.064, 6.823], [3.021, 6.167, 8.129], [4.249, 7.015, 15.533], [6.763, 3.854, 11.225], [4.981, 8.564, 10.706], [6.169, 3.03, 12.51], [5.048, 3.957, 13.245], [8.782, 4.635, 15.797], [7.863, 6.116, 11.88], [2.45, 4.68, 5.92], [6.457, 4.384, 8.152], [3.416, 8.642, 6.384], [3.221, 0.674, 7.563], [8.192, 5.54, 9.452], [1.993, 8.897, 7.18], [6.089, 3.212, 7.1], [10.074, 3.637, 15.867], [8.752, 9.887, 7.445], [2.376, 6.126, 6.614], [6.188, 8.374, 7.935], [5.011, 3.895, 6.097], [3.707, 1.589, 10.008], [1.664, 5.34, 12.028], [4.078, 1.009, 11.474], [9.232, 0.253, 6.145], [8.036, 4.824, 10.919], [0.824, 2.619, 15.985], [0.744, 7.982, 7.706], [3.233, 3.182, 7.915], [9.786, 8.64, 7.617], [1.146, 7.626, 9.242], [7.53, 5.58, 7.939], [8.826, 3.444, 6.724], [0.48, 1.343, 7.763], [0.002, 1.269, 6.203], [3.533, 9.895, 5.353], [2.277, 5.703, 10.6], [3.462, 3.5, 6.316], [7.404, 2.807, 6.253], [4.726, 8.61, 7.317], [8.807, 0.345, 8.764], [3.287, 2.171, 5.409], [8.876, 5.571, 14.485], [3.953, 1.818, 8.464], [2.852, 1.324, 12.472], [2.821, 0.724, 5.956], [1.303, 3.781, 11.85], [9.991, 2.781, 5.796], [5.424, 1.723, 11.943], [9.069, 2.975, 8.266], [6.859, 7.005, 12.753], [6.768, 6.92, 7.517], [9.789, 1.638, 8.823], [0.836, 6.633, 6.776], [1.617, 1.45, 13.513], [7.237, 9.408, 7.271], [4.418, 9.941, 11.306], [10.458, 1.938, 10.24], [0.18, 1.738, 12.749], [3.229, 7.18, 5.703], [1.272, 0.677, 5.442], [9.295, 3.922, 11.403], [7.37, 3.826, 15.818], [6.082, 8.677, 9.516], [1.395, 7.413, 18.938], [8.8, 5.668, 20.8], [9.118, 2.035, 20.818], [9.928, 5.548, 24.501], [1.871, 5.554, 24.541], [7.439, 3.806, 22.733], [2.278, 5.439, 19.164], [0.723, 0.298, 24.121], [0.2, 1.156, 16.266], [9.966, 3.798, 22.544], [1.872, 9.047, 24.541], [6.152, 5.406, 20.454], [4.673, 5.56, 24.482], [10.132, 0.199, 20.451], [3.304, 9.052, 23.006], [10.04, 3.996, 20.48], [0.093, 7.018, 17.212], [3.55, 9.012, 20.599], [4.674, 2.059, 24.484], [1.332, 3.373, 19.815], [9.965, 7.3, 22.545], [4.714, 7.304, 22.524], [8.775, 3.78, 18.977], [6.189, 2.025, 20.621], [8.556, 5.556, 23.029], [1.199, 0.719, 19.248], [8.556, 2.056, 23.028], [0.724, 7.3, 24.123], [7.442, 7.308, 22.733], [5.964, 0.308, 24.116], [4.673, 9.057, 24.48], [2.254, 9.34, 18.898], [0.725, 3.799, 24.123], [2.185, 0.3, 22.723], [4.713, 3.803, 22.528], [6.387, 0.215, 18.897], [0.859, 9.117, 20.583], [3.601, 5.501, 20.933], [5.966, 3.807, 24.116], [0.776, 6.65, 15.293], [8.803, 9.027, 20.915], [7.113, 5.557, 24.545], [3.554, 2.09, 20.825], [2.188, 3.803, 22.726], [9.929, 9.056, 24.5], [7.51, 9.065, 19.259], [3.989, 6.56, 18.707], [1.875, 2.049, 24.54], [3.798, 8.803, 17.686], [5.966, 7.307, 24.113], [8.844, 5.657, 17.084], [9.126, 7.468, 18.806], [4.975, 7.166, 20.429], [7.568, 5.523, 18.813], [0.83, 5.636, 20.638], [3.305, 2.052, 23.009], [7.116, 2.059, 24.551], [7.438, 0.309, 22.734], [5.044, 3.718, 20.422], [7.113, 9.059, 24.546], [3.304, 5.555, 23.008], [4.981, 0.278, 20.366], [2.185, 7.303, 22.721], [8.556, 9.058, 23.027], [8.908, 0.126, 18.929], [1.898, 2.68, 17.222], [6.353, 3.555, 18.637], [4.712, 0.306, 22.527], [9.933, 2.049, 24.497], [9.964, 0.296, 22.542], [10.315, 7.374, 20.465], [7.692, 1.901, 19.003], [9.296, 8.176, 15.877], [6.442, 7.362, 18.984], [6.053, 5.706, 17.283], [4.988, 7.469, 17.156], [2.52, 2.163, 18.914], [6.593, 8.526, 16.837], [6.278, 10.467, 14.766], [3.774, 3.753, 18.745], [1.569, 0.086, 14.375], [8.784, 0.105, 15.093], [0.119, 9.935, 15.459], [3.981, 4.43, 15.733], [10.067, 7.042, 13.981], [-0.037, 8.855, 13.773], [7.56, 9.017, 15.189], [6.028, 6.25, 13.896], [0.921, 9.073, 17.042], [6.088, 9.036, 20.742], [0.404, 6.259, 12.454], [1.715, 2.656, 14.616], [7.829, 1.654, 17.054], [5.509, 3.839, 16.838], [5.394, 2.076, 15.972], [1.055, 5.32, 17.664], [7.087, 1.592, 15.308], [3.648, 0.59, 18.79], [4.321, 5.43, 14.226]]}, "run_times": ["melt and quench of 2 cells with the learned potential PET-MAD, 64 runs (171 atoms): 2,475 to 5,397 s each on 4 vCPUs (AMD EPYC, Intel Xeon).", "r²SCAN relaxation, 128 runs (171 atoms): 139 to 2,448 s each on 16 vCPUs (AMD EPYC, Intel Xeon).", "HSE06 single point, 4 runs (171 atoms): 484 to 1,053 s each on 16 vCPUs (AMD EPYC, Intel Xeon)."]}